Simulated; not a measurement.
{"formula": "SrY2Ir9", "space_group": "R-3m", "property": "orbital make-up of the electronic states", "method": {"name": "r²SCAN, with Löwdin's projections of the states", "program": "our DFT code", "known_error": "In our tests on 61 crystals, our DFT code and VASP agreed within 0.05 eV on a centre and 1 point on a share nine times in ten, but another choice of orbitals often changes a share by 10 to 60% of itself, and typically moves a centre by 0.1 eV, or by 0.3 for an early metal's d and 0.7 for a metal's p."}, "notes": ["Our DFT code projects the states on free atoms' orbitals, made orthogonal by Löwdin's method, and our own script averages over energy, so counts and shares are approximate.", "A shell's centre is the mean energy of the middle 80% of its filled states, over all its element's atoms, and its marks are the means around their 10% and 90% points. Its count includes its share of the bonds, so a formally empty shell has one too.", "Energies are from the Fermi level, and states are counted down to −12 eV, or −17 for Y 4d. A shell may have gaps between its marks, so its centre is a mean and needn't be a level. Weight in a distant band can pull a mark far out, and the centre too.", "Densities of states are of both spins, and are converged to about 5%, except beside narrow peaks and in dips. Those at the Fermi level are averaged over about 0.1 eV, so beside a steep edge they take in its tail.", "The rest of the states lies in shells that aren't named, such as most elements' outer s, or in no orbital, as between the atoms. Most metals' empty p shells aren't projected on, so their neighbours' counts and shares take in part of that weight.", "The empty d shell of Sr is projected on for the shares, and not for the counts.", "The d shells of Sr and Y are wide enough to take in part of the neighbours' states, so their weight in the filled states and at the Fermi level can be too high.", "These states are calculated without spin–orbit coupling, which would split Ir 5d."], "values": {"filled_shells": {"Y 4d": {"electrons_per_atom": 2.1, "centre_eV": -2.74, "lower_mark_eV": -5.5, "upper_mark_eV": -0.8}, "Ir 5d": {"electrons_per_atom": 8.0, "centre_eV": -3.05, "lower_mark_eV": -5.5, "upper_mark_eV": -0.6}}, "states_at_the_fermi_level_per_eV_per_atom": 0.92, "mean_states_per_eV_per_atom_in_ranges_from_the_fermi_level": {"−1.5 to 0 eV": 1.16, "−0.3 to 0 eV": 1.02, "0 to 0.3 eV": 0.86, "0 to 1.5 eV": 0.64}, "shares_at_the_fermi_level_percent": {"Ir 5d": 85, "Y 4d": 5, "Sr 4d": 3, "the rest": 8}, "states_at_the_fermi_level_per_eV_per_atom_of_its_element": {"Sr 4d": 0.31, "Y 4d": 0.25, "Ir 5d": 1.05}}, "structure": {"cell": {"a": 5.333, "c": 26.025}, "sites": [["Sr", "3a", 0, 0, 0], ["Y", "6c", 0, 0, 0.1387], ["Ir", "3b", 0, 0, 0.5], ["Ir", "6c", 0, 0, 0.3322], ["Ir", "18h", 0.1656, 0.8344, 0.4155]], "relaxed_in": "r²SCAN", "starting_structure": "a calculated one from the Alexandria database"}, "ground_state": {"method": "r²SCAN", "program": "our DFT code", "energy_above_hull_meV_per_atom": 23, "magnetic_order": "none"}, "notes_on_the_results": {"notes": ["Within 1.5 eV of the Fermi level the density of states, per eV and atom and averaged over about 0.1 eV, is highest (1.37) at −0.95 eV. Within 1.5 eV of the Fermi level it is lowest (0.38) at +0.60 eV."]}, "run_times": {"this_property": ["Our DFT code, r²SCAN single point with density of states, 2 runs (12 atoms, 8×8×8 k-mesh, 15×15×15 k-mesh for the density of states): 37 to 51 s each on 16 vCPUs (AMD EPYC).", "Of these, the runs added for the analysis of the shells (methods run: r²SCAN) used 14 vCPU-minutes.", "Of these, the runs added for the analysis of the Fermi level (methods run: r²SCAN) used 9.9 vCPU-minutes.", "A calculation may also rest on runs that weren't added for it."]}}